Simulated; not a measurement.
{"formula": "ScNi4Ga", "space_group": "F-43m", "property": "plasma frequency and Fermi velocity", "method": {"name": "r²SCAN", "program": "The DFT code and BoltzTraP2 26.3.1", "known_error": "In our tests on 28 metals, its plasma frequencies missed the measured ones by 13% in the median and were mostly too high, most of all in the magnets Fe and FeSn, at 1.7 and 2.6 times the measured."}, "notes": ["BoltzTraP2 interpolated the bands from 220 irreducible k-points. The sums over the Fermi surface are at 300 K, without spin–orbit coupling. The plasma frequency is Drude's, unscreened. All electrons are taken to have one mean free path λ, which isn't calculated. Correlations that make electrons heavier are left out."], "caution": "The crystal's structure or ground state is in some doubt; see the notes after the results.", "values": {"plasma_frequency_eV": 3.64, "rms_fermi_velocity_1e5_m_per_s": 2.92, "resistivity_times_mean_free_path_1e-16_ohm_m2": 11.4}, "structure": {"cell": {"a": 6.702}, "sites": [["Sc", "4a", 0, 0, 0], ["Ni", "16e", 0.6242, 0.6242, 0.6242], ["Ga", "4c", 0.25, 0.25, 0.25]], "relaxed_in": "r²SCAN", "starting_structure": "a calculated one from the Alexandria database"}, "ground_state": {"method": "r²SCAN", "program": "dft", "energy_above_hull_meV_per_atom": 19, "magnetic_order": "none"}, "notes_on_the_results": {"notes": ["On their own k-mesh, these sums have 0.74 states per eV and atom at the Fermi level.", "The remaining notes are on the crystal's structure and ground state.", "Another structure of this formula, one built by analogy with a form of CeNi₄Ga, in space group Cmmm, lies 19 meV per atom below the crystal."]}, "run_times": {"this_property": ["r²SCAN single point with band energies, 5 runs (6 atoms, 9×9×9 k-mesh): from 9 s (bands at 45 k-points) to 27 s (bands at 320 k-points) on 4 vCPUs (AMD EPYC), summing to 89 s.", "BoltzTraP2, band interpolation and Boltzmann transport, 3 runs (6 atoms, 4 bands): from 3 s (45 irreducible k-points) to 4 s (220 irreducible k-points) on 4 vCPUs (AMD EPYC), summing to 11 s.", "Together these used 6.7 vCPU-minutes."]}}